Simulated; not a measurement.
{"formula": "Pb2Sb2Te5", "space_group": "P-3m1", "property": "spin–orbit splittings at the band edges", "method": {"name": "r²SCAN with spin–orbit coupling", "program": "dft", "known_error": "In our tests on 11 semiconductors with no atom heavier than tellurium, r²SCAN's split-off energies were typically 5% under the measured ones (in Carrier and Wei, arXiv:cond-mat/0403409), while its gaps are usually too narrow, and its spin splittings have had only one test against measurement (Sakano et al., arXiv:1205.3005)."}, "notes": ["The bands, and so the gap, were made self-consistent with spin–orbit coupling, with no atom moved.", "The remaining notes are on the crystal's structure and ground state.", "Without spin–orbit coupling, the gap in r²SCAN+rVV10 of a compound of Pb, Bi or Po can be far wider than the real one, as it is in PbTe and Bi₂Te₃.", "With spin–orbit coupling a gap in r²SCAN+rVV10 is usually too narrow, so it needn't be nearer the real one than the gap without."], "values": {"r²SCAN_gap_without_the_coupling_eV": 0.56, "r²SCAN_gap_with_the_coupling_eV": 0.0}, "structure": {"cell": {"a": 4.412, "c": 17.816}, "sites": [["Pb", "2d", "1/3", "2/3", 0.1106], ["Sb", "2c", 0, 0, 0.3288], ["Te", "1a", 0, 0, 0], ["Te", "2d", "1/3", "2/3", 0.4193], ["Te", "2d", "1/3", "2/3", 0.7796]], "relaxed_in": "r²SCAN+rVV10", "starting_structure": "a calculated one, made by putting other elements into a structure from the Materials Project or the Crystallography Open Database and relaxing it with the learned potential PET-OMat"}, "ground_state": {"method": "r²SCAN+rVV10", "program": "dft", "energy_above_hull_meV_per_atom": 10, "magnetic_order": "none"}, "notes_on_the_results": {"notes": ["With the coupling any gap is under 0.05 eV in this functional, so there are no band edges to tell of.", "HSE06 with the coupling keeps a gap, of 0.13 eV."]}, "run_times": {"this_property": ["r²SCAN single point, 2 runs (9 atoms): 8 s (36 k-points) and 17 s (225 k-points) on 4 vCPUs (Intel Xeon).", "r²SCAN single point with band energies, 2 runs (9 atoms, 98 k-points): 21 s (bands at 25 k-points) and 33 s (bands at 71 k-points) on 4 vCPUs (Intel Xeon).", "r²SCAN+SOC single point with band energies (9 atoms, 72 k-points, with a search for the band edges over many further k-points): 18 s on 16 vCPUs (Intel Xeon).", "Together these used 10 vCPU-minutes."]}}